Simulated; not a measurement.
{"title": "The residual resistivity of IrAl (CsCl type) with Mg on sites of Al, 6.1 for each 100 of all its sites, which is 12% of its Al sites: a null result", "composition, at.%": {"Ir": 50.0, "Al": 43.9, "Mg": 6.1}, "the perfect crystal": "IrAl (CsCl type), Pm-3m (221)", "series": ["The residual resistivity of IrAl (CsCl type) with Mg on sites of Al", "The residual resistivity of IrAl (CsCl type) with defects, about 6 for each 100 of all the crystal's sites", "The residual resistivity of aluminides with Mg on sites of Al, about 6 for each 100 of all the crystal's sites"], "method": "The Kubo–Greenwood formula, summed by our own script on the levels and velocities of plane-wave PAW DFT in VASP 6.6.1, in r²SCAN, PBEsol and LDA, all on structures that PBEsol relaxed at 400 eV on 2×2×2 k-points. Each method has one self-consistent run on each cell, on 8 other inequivalent k-points, at 400 eV, with a Gaussian smearing of 0.1 eV and the PBE PAW datasets Mg, Al and Ir. The runs have no spin, and no moments were tried. A periodic cell conducts perfectly by itself, so each one's conductivity, as a mean over directions, was summed with an added scattering rate η of 0.1 to 0.5 eV (a Lorentzian's half width), and fitted to 1/(ρ + aη) + cη. The result is the cells' mean ρ, and the extrapolation is our own. The atoms are at rest, so it leaves out phonons, as well as grain boundaries, surfaces, spin–orbit coupling and localisation beyond the cell.", "structures found by": "Three supercells of different shapes each had 106 Ir and 106 Al sites. In each, 13 random Al atoms were replaced by Mg. Each cell was shaken and relaxed on the learned potential PET-MAD, and PBEsol then relaxed its atoms and its cell. The disorder is frozen in, and wasn't annealed. We didn't calculate whether the crystal would hold so much, or would hold it in this form, so a real film may instead have other defects, clusters or a second phase.", "our tests": "We compared about 680 of our results with about 3 defects for each 100 sites, in PBEsol, with the dilute limit by another method and program, which they needn't match exactly. In hosts with ample carriers, about 530 defects with no spin gave a median of 0.99 times that limit, with four fifths between 0.78 and 1.22 times, and all between 0.3 and 2.5. Another 70 weak scatterers, whose limit is under 5 µΩ·cm, gave 0.8 to 2.3 times, and 34 that were run with spin 0.2 to 1.9. In semimetals and other hosts with few carriers, 46 gave 0.1 to 3.3 times. That leaves out the cases that we call unresolved and ten whose guests lay in another place, and no larger amount was compared. The functionals share these errors, so their spread is no bound on them.", "lab check": "This method narrowly passed its lab check on crystals. r²SCAN (or PBEsol, for three with moments) was off by a factor of 1.32 on average, where our limit for passing is 1.35, against the measured residual resistivities of 21 crystals with 2 to 26% of vacancies or solutes. It gave 0.6 to 1.3 times the measured value, but 3.5 times for one nitride whose perfect crystal is unstable. It put in the right order all ten pairs that differ only in amount, and whose measured values differ by over 20%. None had interstitials or exchanged atoms, and none was of NiAl, TiN, Ru, Mo, Rh or Ir.", "results": {"r²SCAN": {"the residual resistivity, in µΩ·cm": null, "what the fit gave, which isn't to be taken as the resistivity, µΩ·cm": 3.2, "the same for the perfect crystal, which should give zero, µΩ·cm": 1.2, "states at the Fermi level, per eV and atom": 0.11, "the perfect crystal's states there": 0.18}, "PBEsol": {"the residual resistivity, in µΩ·cm": null, "what the fit gave, which isn't to be taken as the resistivity, µΩ·cm": 3.7, "the same for the perfect crystal, which should give zero, µΩ·cm": 2.0, "states at the Fermi level, per eV and atom": 0.12, "the perfect crystal's states there": 0.19}, "LDA": {"the residual resistivity, in µΩ·cm": null, "what the fit gave, which isn't to be taken as the resistivity, µΩ·cm": 3.7, "the same for the perfect crystal, which should give zero, µΩ·cm": 2.2, "states at the Fermi level, per eV and atom": 0.13, "the perfect crystal's states there": 0.19}}, "the relaxed cells, in PBEsol": {"density, g/cm³": 13.5, "the perfect crystal's density, g/cm³": 13.6, "swelling over the perfect crystal with as many sites, % by volume (unsure by 0.5 points or more)": 0.6, "the largest principal strain of any cell against the perfect crystal, at equal volumes, % (unsure by up to 2 points)": 0.1, "rms move of the atoms from their sites, Å": 0.03, "shortest and typical distance from an atom of the first element to the nearest of the second, Å": {"Mg–Mg": [2.95, 3.39], "Mg–Al": [2.96, 2.97], "Mg–Ir": [2.58, 2.61], "Al–Al": [2.98, 2.99], "Al–Ir": [2.52, 2.56], "Ir–Ir": [2.9, 2.96]}}, "the first cell": {"vectors, Å": [[-0.002, -11.987, 5.992], [2.999, -6.001, -11.999], [14.972, 2.999, 2.995]], "atoms, Å": [["Mg", 4.5, -7.48, 1.49], ["Mg", 4.49, -4.51, 1.49], ["Mg", 7.48, -13.49, -4.51], ["Mg", 7.49, -7.49, 4.49], ["Mg", 7.49, -4.49, -4.5], ["Mg", 7.48, -13.52, 1.49], ["Mg", 10.48, -10.49, -1.51], ["Mg", 10.48, -10.5, 4.5], ["Mg", 10.49, -1.48, -1.49], ["Mg", 16.47, -13.49, -1.51], ["Mg", 1.5, -10.5, 1.49], ["Mg", 4.49, -13.49, -7.51], ["Mg", 4.5, -7.5, -10.5], ["Al", 4.49, -10.51, -7.51], ["Al", 4.48, -16.51, -4.51], ["Al", 4.52, -13.49, -4.53], ["Al", 4.49, -13.49, -1.51], ["Al", 4.5, -10.49, -4.51], ["Al", 4.49, -10.49, -1.51], ["Al", 4.47, -10.47, 1.49], ["Al", 4.49, -10.49, 4.49], ["Al", 4.5, -7.5, -7.52], ["Al", 4.5, -7.5, -4.51], ["Al", 4.5, -7.49, -1.48], ["Al", 4.49, -7.49, 4.49], ["Al", 4.49, -4.5, -7.5], ["Al", 4.51, -4.5, -4.5], ["Al", 4.49, -4.51, -1.48], ["Al", 7.49, -10.5, -7.53], ["Al", 4.51, -13.49, 1.5], ["Al", 4.49, -1.5, -1.5], ["Al", 4.47, -1.52, 1.5], ["Al", 7.49, -16.47, -4.51], ["Al", 7.48, -13.49, -1.51], ["Al", 7.49, -10.51, -4.51], ["Al", 7.51, -10.5, -1.51], ["Al", 7.48, -10.51, 1.49], ["Al", 7.51, -10.47, 4.49], ["Al", 7.49, -7.49, -7.5], ["Al", 7.49, -7.47, -4.51], ["Al", 7.49, -7.5, -1.51], ["Al", 7.47, -7.49, 1.52], ["Al", 10.45, -13.49, -4.53], ["Al", 7.49, -4.49, -7.48], ["Al", 7.49, -4.49, -1.52], ["Al", 7.47, -4.5, 1.5], ["Al", 7.49, -4.51, 4.49], ["Al", 7.51, -1.5, -1.52], ["Al", 7.48, -1.5, 1.5], ["Al", 10.48, -7.5, -7.5], ["Al", 10.48, -16.48, -4.5], ["Al", 10.48, -13.47, -1.51], ["Al", 10.48, -10.5, -4.49], ["Al", 10.48, -10.5, 1.49], ["Al", 10.48, -7.5, -4.51], ["Al", 10.48, -7.52, -1.51], ["Al", 10.48, -7.49, 1.49], ["Al", 10.46, -7.51, 4.49], ["Al", 13.48, -13.49, -4.51], ["Al", 10.48, -4.5, -7.5], ["Al", 10.46, -4.49, -4.5], ["Al", 10.48, -4.48, -1.5], ["Al", 10.48, -4.49, 1.49], ["Al", 10.48, -4.5, 4.49], ["Al", 10.46, -1.5, -4.47], ["Al", 10.48, -1.49, 1.48], ["Al", 13.47, -7.49, -7.5], ["Al", 10.48, 1.5, 1.48], ["Al", 13.49, -13.49, -1.51], ["Al", 13.47, -10.49, -4.51], ["Al", 13.45, -10.5, -1.51], ["Al", 13.47, -10.49, 1.49], ["Al", 13.46, -10.49, 4.49], ["Al", 13.48, -7.49, -4.51], ["Al", 13.48, -7.5, -1.51], ["Al", 13.48, -7.49, 1.49], ["Al", 13.49, -7.5, 4.49], ["Al", 13.47, -7.49, 7.51], ["Al", 13.47, -4.49, -7.5], ["Al", 13.47, -4.5, -4.5], ["Al", 13.48, -4.5, -1.51], ["Al", 13.48, -4.5, 1.49], ["Al", 13.47, -4.5, 4.49], ["Al", 16.49, -10.5, -4.51], ["Al", 13.48, -1.5, -4.5], ["Al", 13.46, -1.5, -1.5], ["Al", 13.48, -1.5, 1.5], ["Al", 13.47, -1.49, 4.49], ["Al", 13.48, 1.5, 1.5], ["Al", 16.5, -4.48, -7.5], ["Al", 16.47, -10.51, -1.51], ["Al", 16.48, -10.49, 1.49], ["Al", 1.5, -13.48, 1.49], ["Al", 16.47, -7.5, -4.51], ["Al", 16.47, -7.49, -1.51], ["Al", 1.5, -10.5, -1.49], ["Al", 1.5, -10.47, 4.47], ["Al", 16.48, -4.5, -4.5], ["Al", 16.48, -4.5, -1.51], ["Al", 1.5, -7.5, -1.51], ["Al", 1.52, -7.52, 1.52], ["Al", 16.48, -1.5, -4.52], ["Al", 1.5, -4.5, -4.5], ["Al", 1.49, -4.5, -1.51], ["Al", 1.52, -4.48, 1.5], ["Al", 1.5, -1.5, -1.49], ["Ir", 14.93, -2.97, 5.96], ["Ir", 14.97, -8.99, 8.94], ["Ir", 2.99, -14.99, -6.0], ["Ir", 3.01, -14.96, -2.98], ["Ir", 2.96, -11.96, -5.98], ["Ir", 2.99, -11.99, -3.01], ["Ir", 3.01, -12.03, -0.03], ["Ir", 3.01, -12.03, 3.0], ["Ir", 2.96, -9.02, -8.98], ["Ir", 3.0, -8.99, -6.0], ["Ir", 2.99, -9.0, -3.02], ["Ir", 2.99, -9.0, -0.07], ["Ir", 3.01, -9.02, 3.01], ["Ir", 3.0, -6.0, -8.95], ["Ir", 2.99, -6.0, -5.99], ["Ir", 2.99, -6.0, -3.02], ["Ir", 2.93, -6.0, -0.06], ["Ir", 2.96, -5.97, 3.01], ["Ir", 2.98, -3.01, -5.99], ["Ir", 2.98, -3.02, -3.02], ["Ir", 2.99, -3.0, -0.05], ["Ir", 3.02, 0.01, -0.02], ["Ir", 5.98, -15.04, -6.0], ["Ir", 5.97, -15.01, -2.99], ["Ir", 5.98, -11.94, -6.0], ["Ir", 5.96, -11.97, -2.98], ["Ir", 5.96, -11.97, -0.02], ["Ir", 5.96, -11.98, 3.02], ["Ir", 5.99, -8.98, -8.95], ["Ir", 5.99, -8.99, -5.99], ["Ir", 5.99, -9.0, -3.01], ["Ir", 6.02, -9.02, -0.04], ["Ir", 6.0, -9.04, 2.98], ["Ir", 5.99, -9.04, 5.99], ["Ir", 6.03, -5.97, -8.98], ["Ir", 5.97, -6.02, -6.02], ["Ir", 5.96, -6.03, -2.99], ["Ir", 6.05, -5.99, -0.06], ["Ir", 6.02, -5.96, 3.01], ["Ir", 5.94, -3.0, -6.04], ["Ir", 5.93, -3.01, -2.95], ["Ir", 6.02, -2.97, -0.01], ["Ir", 6.02, -2.96, 3.02], ["Ir", 5.99, -0.01, 0.01], ["Ir", 9.01, -15.01, -2.99], ["Ir", 8.99, -11.94, -6.01], ["Ir", 8.98, -11.99, -3.01], ["Ir", 8.98, -11.99, -0.01], ["Ir", 8.96, -11.97, 2.98], ["Ir", 8.98, -8.99, -6.0], ["Ir", 8.96, -8.97, -3.04], ["Ir", 8.97, -8.96, 0.0], ["Ir", 9.0, -8.98, 2.94], ["Ir", 8.99, -8.98, 6.05], ["Ir", 8.99, -5.99, -9.0], ["Ir", 9.01, -6.02, -6.02], ["Ir", 9.02, -6.02, -2.98], ["Ir", 9.01, -5.99, -0.01], ["Ir", 9.02, -5.96, 2.97], ["Ir", 9.04, -3.0, -6.05], ["Ir", 9.02, -3.03, -2.97], ["Ir", 8.97, -3.02, 0.04], ["Ir", 8.99, -2.98, 3.01], ["Ir", 8.94, 0.0, 0.06], ["Ir", 11.98, -14.99, -2.99], ["Ir", 12.01, -11.96, -5.99], ["Ir", 12.0, -12.02, -3.03], ["Ir", 12.0, -12.02, 0.0], ["Ir", 12.04, -11.99, 2.95], ["Ir", 11.98, -8.99, -6.01], ["Ir", 12.0, -8.97, -3.04], ["Ir", 12.01, -8.97, 0.01], ["Ir", 12.01, -8.96, 2.97], ["Ir", 12.0, -8.96, 6.01], ["Ir", 11.99, -6.0, -8.98], ["Ir", 11.98, -6.0, -5.99], ["Ir", 11.99, -6.0, -3.0], ["Ir", 11.99, -6.0, -0.01], ["Ir", 11.98, -5.99, 2.99], ["Ir", 11.97, -5.99, 5.98], ["Ir", 11.99, -3.0, -6.0], ["Ir", 12.02, -3.03, -3.02], ["Ir", 12.01, -3.03, 0.03], ["Ir", 11.97, -2.99, 3.0], ["Ir", 12.03, 0.0, 0.06], ["Ir", 11.97, 0.0, 3.02], ["Ir", 14.94, -15.02, -3.03], ["Ir", 14.95, -11.96, -3.03], ["Ir", 14.96, -11.96, 0.01], ["Ir", 14.99, -12.0, 2.99], ["Ir", 14.96, -8.99, -6.01], ["Ir", 14.97, -8.99, -3.01], ["Ir", 14.98, -8.99, -0.02], ["Ir", 14.96, -9.02, 2.96], ["Ir", 14.95, -9.03, 5.99], ["Ir", 14.97, -6.0, -6.0], ["Ir", 14.98, -6.0, -3.01], ["Ir", 14.98, -6.0, -0.02], ["Ir", 14.95, -5.97, 2.95], ["Ir", 14.91, -6.0, 5.98], ["Ir", 14.95, -3.03, -5.97], ["Ir", 14.99, -3.0, -3.0], ["Ir", 14.98, -3.0, -0.01], ["Ir", 14.96, -3.0, 2.99], ["Ir", 14.98, -0.01, -0.01], ["Ir", 14.94, -0.03, 2.97]]}, "notes_on_the_results": {"doubts": ["This method couldn't resolve the resistivity, so none is given. The perfect crystal should give zero, but on average over the functionals it gives over half as much as these cells, as the fit can take low transitions between a crystal's own bands for scattering."]}, "run_times": ["relaxations with the learned potential PET-MAD, and not DFT, 4 runs (212 atoms): 15 to 33 s each on 4 vCPUs (AMD EPYC, Intel Xeon).", "PBEsol relaxation, in VASP, 4 runs (212 atoms): 690 to 891 s each on 32 vCPUs (AMD EPYC, Intel Xeon).", "r²SCAN single point with optical matrix elements, in VASP, 6 runs (212 atoms): 1,596 to 2,170 s each on 32 vCPUs (AMD EPYC, Intel Xeon).", "PBEsol single point with optical matrix elements, in VASP, 6 runs (212 atoms): 1,143 to 1,671 s each on 32 vCPUs (AMD EPYC).", "LDA single point with optical matrix elements, in VASP, 6 runs (212 atoms): 776 to 1,659 s each on 32 vCPUs (AMD EPYC, Intel Xeon)."]}